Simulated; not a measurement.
{"fragment": "N", "formula": "N", "covered_by": "O*, 12 in the cell, or 11.8 a nm²", "face": "Ru(0001)", "about": "Part of a network of reactions for the thermal atomic layer deposition of Ru on itself. The slab was cut from the crystal at rev-vdW-DF2's lattice (a = 2.711, c = 4.276 Å), and is 6.4 Å thick, with its lowest 50% of atoms held. In rev-vdW-DF2's tests of this slab with Cl, CO and an adatom, a finer k-mesh than the energies' moved an energy of adsorption by up to 0.01 eV (0.5%), a wider cell (where the site was the same) by 0.01 eV (0.6%), and more held layers by 0.07 eV (3.3%), where the percentages are of those energies' mean size.", "method": "Plane-wave PAW DFT in our DFT code. rev-vdW-DF2 made the structures and vibrations, from starts that learned potentials proposed, and r²SCAN+rVV10, optB88-vdW and RPBE are single points on those structures. optB88-vdW is close kin to rev-vdW-DF2, so their agreement shows little. RPBE has no dispersion, so it binds large fragments too weakly, to the slab and to each other. A star marks what is adsorbed. Energies are electronic, with no zero-point energy unless they say so. PET-MAD ran with D3 dispersion. The slab is Ru64, with its lowest 32 atoms held, in a cell of 1.02 nm² by 20 Å, with a dipole correction. Its k-mesh is 2×2 shifted for structures and 3×3 shifted for energies, which are extrapolated from a Gaussian smearing of 0.2 eV. Each energy had a search for lower electronic states. rev-vdW-DF2's also tested for a magnet, and the other methods have spin only where it found one. In a bond or a structure the slab's atoms are marked (s) and the layer's (l), and z is from the slab's highest atom under the layer alone. Atoms count as bonded within 1.22 times the sum of their covalent radii plus 0.1 Å, and hollows of different stacking aren't told apart. Wavenumbers are with the slab held still, so by the reduced mass the stretch of a bond to one of its atoms is too low, by up to about half where that atom is much the lighter. The layer is held still too, so the stretch of a heavy atom's bond to one of its light atoms can be several times too low. The layer's copies are spectators, and whatever the equation names is added to them. Every structure has that same count, which stay whole on the slab but are arranged anew, and its energy is taken against the layer alone, as its own search arranged it, which needn't be the lowest way. What is added can squeeze the spectators into the rest of a small cell, which can cost more than on a wide face at this coverage. Only a metal atom that is added, bare or in a complex, may bond to spectators, and not if one of its ligands is their like. Any other bond to one counts as another species, and so as another step. Whether such a layer would form, or last at a process's temperature, isn't tested here.", "the_layer_alone_in_rev-vdW-DF2": {"copies_by_their_bonds": {"O to 3 Ru": 12}}, "known_errors": ["Against 9 binding energies of H, O and small molecules on Ru, Rh and Ir, derived from measurements, the mean absolute error was 0.33 eV (29% of the mean size) in rev-vdW-DF2, 0.49 (43%) in r²SCAN+rVV10, 0.33 (29%) in optB88-vdW and 0.29 (25%) in RPBE. In rev-vdW-DF2, all of them were too strong. RPBE's error is mostly that of NH₃ and two alkanes, which it binds too weakly or not at all. In rev-vdW-DF2, 7 differences between them of over 0.2 eV (0.61 on average) were 25% off, and 100% had the right sign. So rev-vdW-DF2 missed our pass mark (0.2 eV and 25%, with differences under 50% off and 85% right in sign). Trends between faces are barely tested. No measured case had a halogen, a precursor or a large ligand, or was on Mo or a compound.", "That check is of clean faces. Among spectators only two values were checked, water's binding among O on Ru and CO's barrier to burning among O on Rh (with 0.44 of a layer, against the measured 0.5), and the mean absolute error was 0.18 eV (20% of the mean size) in rev-vdW-DF2, 0.33 (37%) in r²SCAN+rVV10, 0.18 (21%) in optB88-vdW and 0.27 (30%) in RPBE. These are too few for a pass.", "A lower arrangement may exist. A fragment that is no step's reactant has seldom had such a start.", "Of 161 random states and tops on covered faces, a search twice as long from another seed found one lower by over 0.1 eV for 29 (18%), by 1.12 eV at most, and only a higher one for 25. It found one for 1 of the 2 that had none.", "In 14 random cases with no spin in the narrower cells, VASP's r²SCAN+rVV10 gave the saddles' heights over their two ends within 0.008 eV of this program's on average (1.0% of their mean size), and 0.04 eV at worst."], "search": "The learned potential PET-MAD relaxed 56 starts, and then 32 changes to the lowest. Another learned potential relaxed the lowest again. DFT relaxed 3 of the proposed structures.", "reaction": "NH3(g) → N* + 1.5 H2(g)", "its_energy_eV": {"covered": {"rev-vdW-DF2": 1.09, "r²SCAN+rVV10": 1.29, "optB88-vdW": 1.05, "RPBE": 1.33, "range": "0.28 eV, 24% of their mean size (0.24 eV without RPBE)", "signs": "agree"}, "clean": {"rev-vdW-DF2": -0.37, "r²SCAN+rVV10": -0.38, "optB88-vdW": -0.38, "RPBE": 0.05}}, "rise_from_the_clean_face_eV": {"rev-vdW-DF2": 1.46, "r²SCAN+rVV10": 1.67, "optB88-vdW": 1.43, "RPBE": 1.28, "range": "0.39 eV, 27% of their mean size (0.24 eV without RPBE)", "signs": "agree"}, "in_rev-vdW-DF2": {"bonded": "N to 3 Ru", "bonded_on_the_clean_face": "N to 3 Ru", "bonds_to_the_slab_Å": {"N1–Ru(s)": [1.92, 1.94, 1.96]}, "bader_charge_e": -0.7, "work_function_eV": {"the_layer_alone": 6.48, "with_it": 6.73}, "wavenumbers_cm-1": "511 514 560", "to_the_nearest_spectators_Å": ["N1–O(l) 2.72", "N1–O(l) 2.75", "N1–O(l) 2.84"], "structure_Å": "N1 0.00 0.00 1.12; Ru(s) -1.44 -0.72 0.01; Ru(s) 1.34 -0.76 -0.04; Ru(s) -0.07 1.61 0.03; O(l) -1.45 -2.30 1.20; O(l) 1.36 2.39 1.19; O(l) -1.46 2.43 1.23"}, "run_times": ["a search for a fragment's layers with the learned potential PET-MAD (82 atoms): 707 s on 16 vCPUs (AMD EPYC).", "anneals by molecular dynamics, and relaxations with a learned potential, and not DFT (76 atoms): 113 s on one shared H100.", "relaxations with a learned potential, and not DFT, 2 runs (76 to 77 atoms): 1 s each on one shared H100.", "rev-vdW-DF2 relaxation of a slab in our DFT code, 8 runs (76 to 77 atoms): 34 to 260 s each on 16 vCPUs (AMD EPYC, Intel Xeon).", "rev-vdW-DF2 single point on a slab in our DFT code, with a search for lower electronic states, 4 runs (76 to 77 atoms): 16 to 233 s each on 16 vCPUs (AMD EPYC).", "a search for a fragment's poses with the learned potential PET-MAD (65 atoms): 30 s on 16 vCPUs (AMD EPYC).", "a search for a fragment's poses among spectators with the learned potential PET-MAD (77 atoms): 256 s on 16 vCPUs (Intel Xeon).", "r²SCAN+rVV10 single point on a slab in our DFT code, with a search for lower electronic states, 2 runs (76 to 77 atoms): 107 to 191 s each on 16 vCPUs (AMD EPYC, Intel Xeon).", "optB88-vdW single point on a slab in our DFT code, with a search for lower electronic states, 2 runs (76 to 77 atoms): 34 to 64 s each on 16 vCPUs (AMD EPYC, Intel Xeon).", "RPBE single point on a slab in our DFT code, with a search for lower electronic states, 2 runs (76 to 77 atoms): 26 to 34 s each on 16 vCPUs (AMD EPYC).", "rev-vdW-DF2 force constants of an adsorbate by finite differences in our DFT code (77 atoms): 263 s on 16 vCPUs (Intel Xeon)."]}